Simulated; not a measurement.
{"fragment": "SiF3I", "formula": "SiF3I", "face": "TaSi₂(10-12)", "about": "Part of a network of reactions for the thermal atomic layer deposition of TaSi2 on itself. The slab was cut from the crystal at rev-vdW-DF2's lattice (a = 4.800, c = 6.586 Å), and is 7.6 Å thick, with its lowest 52% of atoms held and Si outermost. In rev-vdW-DF2 it had the lowest surface energy of 24 endings of 6 low-index faces that aren't polar, each in its smallest cell, at chemical potentials midway between those of the film's equilibria with its two neighbouring solids. In rev-vdW-DF2's tests of this slab with Cl, CO and an adatom, a finer k-mesh than the energies' moved an energy of adsorption by up to 0.009 eV (0.6%), a wider cell (where the site was the same) by 0.01 eV (0.7%), and more held layers by 0.06 eV (3.8%), where the percentages are of those energies' mean size.", "method": "Plane-wave PAW DFT. rev-vdW-DF2 made the structures and vibrations, from starts that learned potentials proposed, and r²SCAN+rVV10, optB88-vdW and RPBE are single points on those structures. optB88-vdW is close kin to rev-vdW-DF2, so their agreement shows little, and RPBE has no dispersion, so it binds large fragments too weakly. A star marks what is adsorbed. Each fragment is alone in its cell on a clean face, where a film that grows is crowded and rough. Energies are electronic, with no zero-point energy unless they say so. The slab is Ta27Si60, with its lowest 45 atoms held, in a cell of 1.53 nm² by 27.5 Å, with a dipole correction. Its k-mesh is 2×2 shifted for structures and 3×3 shifted for energies, which are extrapolated from a Gaussian smearing of 0.2 eV. Each energy had a search for lower electronic states. rev-vdW-DF2's also tested for a magnet, and the other methods have spin only where it found one. Free molecules and solids were relaxed in rev-vdW-DF2 too, in cells and meshes of their own, and each method has one cutoff for them and the slab. Atoms count as bonded within 1.22 times the sum of their covalent radii plus 0.1 Å, and hollows of different stacking aren't told apart. Wavenumbers are with the slab held still, so by the reduced mass the stretch of a bond to one of its atoms is too low, by up to about half where that atom is much the lighter.", "search": "The learned potential PET-MAD relaxed 112 starts, which were made by bringing the free molecule down onto the face, so a form that lies behind a barrier isn't among them. It then tried 96 changes to the lowest. Another learned potential relaxed 144 more starts. DFT relaxed 5 of the proposed structures.", "known_errors": ["Against 9 binding energies of H, O and small molecules on Ru, Rh and Ir, derived from measurements, the mean absolute error was 0.33 eV (29% of the mean size) in rev-vdW-DF2, 0.49 (43%) in r²SCAN+rVV10, 0.33 (29%) in optB88-vdW and 0.29 (25%) in RPBE. In rev-vdW-DF2, all of them were too strong. RPBE's error is mostly that of NH₃ and two alkanes, which it binds too weakly or not at all. In rev-vdW-DF2, 7 differences between them of over 0.2 eV (0.61 on average) were 25% off, and 100% had the right sign. So rev-vdW-DF2 missed our pass mark (0.2 eV and 25%, with differences under 50% off and 85% right in sign). Trends between faces are barely tested. No measured case had a halogen, a precursor or a large ligand, or was on Mo or a compound.", "A random 75 early fragments were searched again, about three times as hard and from another seed. In rev-vdW-DF2 that found a state over 0.1 eV lower (3% of a mean formation energy) in 6 of them, by at most 0.8 eV. The larger ones among them had had about 50 to 65 starts on PET-MAD, where later ones have 112."], "adsorption_energy_eV": {"reaction": "SiF3I(g) → SiF3I*", "rev-vdW-DF2": -0.34, "r²SCAN+rVV10": -0.37, "optB88-vdW": -0.44, "RPBE": 0.15, "range": "0.59 eV, 182% of their mean size (0.10 eV without RPBE)", "signs": "differ, but only by RPBE's"}, "formation_energy_eV": {"reaction": "3 HF(g) + SiH4(g) + HI(g) → SiF3I* + 4 H2(g)", "rev-vdW-DF2": -4.77, "r²SCAN+rVV10": -5.1, "optB88-vdW": -5.03, "RPBE": -3.83, "range": "1.27 eV, 27% of their mean size (0.33 eV without RPBE)", "signs": "agree"}, "desorption": {"about": "Whole, by detailed balance with an ideal gas, assuming that every collision sticks with no barrier, on 15 sites a nm². It may react sooner. The adsorbate's atoms vibrate harmonically on a rigid slab, with imaginary modes and those under 50 cm⁻¹ raised to that, which understates the entropy of what is loosely bound.", "°C": [200, 300, 400], "rev-vdW-DF2_zero_point_change_on_adsorbing_eV": 0.02, "free_energy_of_adsorption_at_10_Pa_eV": {"rev-vdW-DF2": [0.88, 1.12, 1.36], "r²SCAN+rVV10": [0.86, 1.1, 1.33], "optB88-vdW": [0.79, 1.03, 1.27]}, "log10_rate_constant_per_s": {"rev-vdW-DF2": [13.1, 13.6, 13.8], "r²SCAN+rVV10": [12.9, 13.3, 13.6], "optB88-vdW": [12.2, 12.8, 13.2], "range": [0.9, 0.8, 0.6]}, "unbound_at_this_structure_or_too_weakly_bound_for_a_rate_in": ["RPBE"]}, "in_rev-vdW-DF2": {"bonded": "no bond to the slab", "bonds_to_the_slab_Å": "none, and the nearest contact is 3.40 Å", "own_bonds_Å": {"F1–Si2": 1.58, "Si2–F3": 1.59, "Si2–F4": 1.58, "Si2–I5": 2.41}, "bader_charge_e": -0.03, "bader_charges_e": {"F1": -0.85, "Si2": 3.01, "F3": -0.85, "F4": -0.83, "I5": -0.51}, "work_function_eV": {"clean": 4.94, "with_it": 4.89}, "largest_move_of_a_slab_atom_Å": 0.02, "wavenumbers_cm-1": "6 13 15 26 29 34 167 169 228 303 309 445 803 935 946", "poses_and_their_eV_above_it_on_the_structures_mesh": [["no bond to the slab", 0.0], ["no bond to the slab", 0.02]], "structure_Å": "F1 0.00 0.00 2.73; Si2 -1.43 0.13 3.41; F3 -2.40 -0.89 2.70; F4 -1.29 -0.30 4.93; I5 -2.26 2.38 3.22"}, "run_times": ["a search for a fragment's poses with the learned potential PET-MAD (92 atoms): 763 s on 16 vCPUs (Intel Xeon).", "relaxations with a learned potential, and not DFT (92 atoms): 23 s on one shared H100.", "rev-vdW-DF2 relaxation of a slab, 6 runs (87 to 92 atoms): 36 to 856 s each on 16 vCPUs (AMD EPYC, Intel Xeon).", "rev-vdW-DF2 single point on a slab, with a search for lower electronic states, 3 runs (87 to 92 atoms): 43 to 578 s each on 16 vCPUs (AMD EPYC, Intel Xeon).", "r²SCAN+rVV10 single point on a slab, with a search for lower electronic states, 2 runs (87 to 92 atoms): 221 to 309 s each on 16 vCPUs (AMD EPYC).", "optB88-vdW single point on a slab, with a search for lower electronic states, 2 runs (87 to 92 atoms): 102 to 106 s each on 16 vCPUs (AMD EPYC).", "RPBE single point on a slab, with a search for lower electronic states, 2 runs (87 to 92 atoms): 67 to 77 s each on 16 vCPUs (AMD EPYC).", "rev-vdW-DF2 force constants of an adsorbate by finite differences in the DFT code (92 atoms): 1,424 s on 16 vCPUs (Intel Xeon)."]}